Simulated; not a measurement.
{"formula": "BaLa3Cr3TiO12", "space_group": "Pmmm", "property": "band gap", "method": {"name": "HSE06, without phonons or spin–orbit coupling", "program": "dft", "known_error": "In our tests on 44 magnetic insulators of 3d metals, HSE06 missed the measured gap, mostly an edge of absorption, by 0.7 eV on average, and was usually too wide."}, "notes": ["Excitations within a partly filled d shell can absorb light far below this gap.", "The remaining notes are on the crystal's structure and ground state.", "r²SCAN+U can choose the wrong magnetic order, or give one to a crystal that really has none."], "values": {"band_gap_eV": 3.36, "gap_type": null, "least_direct_gap_eV": null, "sizes_of_the_largest_moments_within_atomic_spheres_μB": {"Cr": 2.37}}, "structure": {"cell": {"a": 3.905, "b": 5.549, "c": 11.009}, "sites": [["Ba", "1a", 0, 0, 0], ["La", "1c", 0, 0, 0.5], ["La", "2r", 0, 0.5, 0.2565], ["Cr", "1h", 0.5, 0.5, 0.5], ["Cr", "2s", 0.5, 0, 0.2521], ["Ti", "1f", 0.5, 0.5, 0], ["O", "1e", 0, 0.5, 0], ["O", "1g", 0, 0.5, 0.5], ["O", "2q", 0, 0, 0.2608], ["O", "4v", 0.5, 0.2508, 0.376], ["O", "4v", 0.5, 0.2628, 0.1303]], "relaxed_in": "r²SCAN+U (U = 1 eV on Cr and 1.4 eV on Ti)", "starting_structure": "a calculated one from the Materials Project"}, "ground_state": {"method": "r²SCAN+U", "program": "dft", "energy_above_hull_meV_per_atom": 26, "band_gap_eV": 2.2, "magnetic_order": "antiferromagnetic"}, "notes_on_the_results": {"notes": ["Whether the gap is direct is left open, since the calculated cell, of 40 atoms, is nearly 8 copies of a smaller one, whose bands it folds together."]}, "run_times": {"this_property": ["HSE06 single point with band energies (40 atoms, 18 k-points, bands at 6 k-points, spin-polarised): 93 s on 32 vCPUs (AMD EPYC)."]}}